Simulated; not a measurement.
{"formula": "AgVICl6", "space_group": "P1", "property": "orbital make-up of the electronic states", "method": {"name": "r²SCAN+rVV10, with Löwdin's projections of the states", "program": "our DFT code", "known_error": "In our tests on 61 crystals, our DFT code and VASP agreed within 0.05 eV on a centre and 1 point on a share nine times in ten, but another choice of orbitals often changes a share by 10 to 60% of itself, and typically moves a centre by 0.1 eV, or by 0.3 for an early metal's d and 0.7 for a metal's p."}, "notes": ["Our DFT code projects the states on free atoms' orbitals, made orthogonal by Löwdin's method, and our own script averages over energy, so counts and shares are approximate.", "A shell's centre is the mean energy of the middle 80% of its filled states, over all its element's atoms, and its marks are the means around their 10% and 90% points. Its count includes its share of the bonds, so a formally empty shell has one too.", "Energies are from the valence-band top, and states are counted down to −12 eV, or −17 for V 3d, I 5p and Cl 3p. A shell may have gaps between its marks, so its centre is a mean and needn't be a level. Weight in a distant band can pull a mark far out, and the centre too.", "The shares of the highest filled and the lowest empty state are means over any states that are degenerate with them. Those within 0.3 eV can differ, since a flatter band nearby can outweigh that state.", "The rest of the states lies in shells that aren't named, such as most elements' outer s, or in no orbital, as between the atoms. Most metals' empty p shells aren't projected on, so their neighbours' counts and shares take in part of that weight.", "These states are calculated without spin–orbit coupling, which would split I 5p.", "The remaining notes are on the crystal's structure and ground state.", "Without a U, the gap in r²SCAN+rVV10 of a compound with moments on an open d shell can be several times too narrow.", "r²SCAN+rVV10 can choose the wrong magnetic order, or give one to a crystal that really has none."], "caution": "The crystal's structure or ground state is in some doubt; see the notes after the results.", "values": {"filled_shells": {"Ag 4d": {"electrons_per_atom": 9.9, "centre_eV": -2.24, "lower_mark_eV": -3.7, "upper_mark_eV": -0.9}, "V 3d": {"electrons_per_atom": 3.5, "centre_eV": -3.11, "lower_mark_eV": null, "upper_mark_eV": -0.2}, "I 5p": {"electrons_per_atom": 4.7, "centre_eV": -2.18, "lower_mark_eV": -5.4, "upper_mark_eV": -0.4}, "Cl 3p": {"electrons_per_atom": 5.3, "centre_eV": -3.02, "lower_mark_eV": -4.7, "upper_mark_eV": -1.2}}, "shares_within_0.3_eV_of_the_valence_band_top_percent": {"V 3d": 46, "Cl 3p": 31, "I 5p": 13, "Ag 4d": 9, "the rest": 2}, "shares_within_0.3_eV_of_the_conduction_band_bottom_percent": {"V 3d": 70, "Cl 3p": 26, "I 5p": 2, "Ag 4d": 1, "the rest": 2}, "shares_of_the_highest_filled_state_percent": {"V 3d": 40, "Cl 3p": 32, "I 5p": 18, "Ag 4d": 10, "the rest": 1}, "shares_of_the_lowest_empty_state_percent": {"V 3d": 71, "Cl 3p": 24, "I 5p": 2, "Ag 4d": 1, "the rest": 2}, "other_spins_edge_below_the_valence_band_top_eV": 0.22, "other_spins_edge_above_the_conduction_band_bottom_eV": 0.73, "top_and_bottom_have_opposite_spins": false}, "structure": {"cell": {"a": 7.361, "b": 6.071, "c": 6.383, "alpha": 60.57, "beta": 77.38, "gamma": 82.44}, "sites": [["Ag", "1a", 0, 0, 0], ["V", "1a", 0.7173, -0.0547, 0.6195], ["I", "1a", 0.2787, 0.3435, 0.8815], ["Cl", "1a", 0.1433, 0.5488, 0.1388], ["Cl", "1a", 0.0198, -0.1225, 0.5101], ["Cl", "1a", 0.4103, 0.1185, 0.6072], ["Cl", "1a", 0.6611, 0.6153, 0.964], ["Cl", "1a", 0.6653, -0.0837, 0.3002], ["Cl", "1a", 0.789, 0.2659, 0.6586]], "relaxed_in": "r²SCAN+rVV10", "starting_structure": "a calculated one from the Alexandria database"}, "ground_state": {"method": "r²SCAN+rVV10", "program": "our DFT code", "energy_above_hull_meV_per_atom": 39, "magnetic_order": "ferromagnetic", "kind_of_order_is_decided_in_this_method": false}, "notes_on_the_results": {"notes": ["Part of V 3d lies far down, among the s bands, which pull its lower mark down to −6.7 eV, so that isn't given as a value.", "The remaining notes are on the crystal's structure and ground state.", "The crystal's relaxation moved far from the starting structure.", "The crystal's strongest bonds, judged by their lengths, formed layers before its relaxation, and now form a three-dimensional network.", "The magnetic order is undecided, since the lowest states are too close to rank with confidence.", "The gap depends on the order: in r²SCAN+rVV10 and on the same k-points, another state, with opposed spins and no net moment, has a gap that is 0.07 eV wider."]}, "run_times": {"this_property": ["Our DFT code, r²SCAN+rVV10 single point with density of states (9 atoms, 144 k-points, 880-point k-mesh for the density of states, spin-polarised): 4.5 min on 16 vCPUs (Intel Xeon)."]}}